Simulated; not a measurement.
{"molecule": "Ga(OMe)", "what": "The cross section and rate for the ionisation of methoxogallium by electrons, with its polarisability, in the gas", "formula": "CH3GaO", "ligands": {"OMe": "methoxo"}, "about": "Each species is calculated as one molecule in vacuum, in its lowest form found. Molecules are chosen to fill series, and some have never been made.", "series": ["The ions of M(OMe), in the gas", "The ions of GaX, in the gas", "The ions of GaHₙ(OMe), in the gas", "The ions of GaMeₙ(OMe), in the gas", "The ions of GaClₙ(OMe), in the gas", "The ions of Ga(OMe)ₙ, in the gas"], "method": {"structure": "The lowest form found of the neutral, a singlet, from starts that the learned potential OrbMol-v2 proposed. It was relaxed in ωB97X-D3(BJ), in PySCF.", "cross_section": "The binary-encounter-Bethe (BEB) model of Kim and Rudd (Phys. Rev. A 50, 3954), a formula with no fitted constant, on the binding and kinetic energies of Hartree–Fock orbitals from PySCF 2.15.1. Those are in def2-TZVP. The level with the largest share (84%) of the orbital that ωB97X-D3(BJ)'s ion lacks is moved to ωB97M-V's vertical ionisation energy, as is any that lies above that, and the others keep Hartree–Fock's energies, which are often too deep. The rates depend strongly on those levels, so they're rougher than the peak. It's the total over all the ions that a collision gives, but leaves out excitation followed by autoionisation. Orbitals of like energies are listed together. Atoms beyond Ne have that basis uncontracted, and SBKJC core potentials, after Huo and Kim (Chem. Phys. Lett. 319, 576). Ionisation from those cores is left out.", "on_G₀W₀'s_levels": "The same sum, on ωB97X-D3(BJ)'s orbitals in that basis, with their binding energies from PySCF's G₀W₀ (density-fitted, by analytic continuation), and with no level moved. Each estimates a band of the photoelectron spectrum, without spin–orbit coupling, though beyond about 20 eV a real band often breaks up into satellites. Levels that DFT puts deeper than 40 eV only keep DFT's energies, and are marked so. A level's make-up is Löwdin's, in the free atoms' orbitals.", "dipole_and_polarisability": "ωB97M-V without its VV10 term, in PySCF, with all electrons in x2c-TZVPPall and diffuse functions. The polarisability is the electronic part alone, from the dipole in small static fields."}, "checks_against_measurements": ["On 13 measured peak cross sections of main-group molecules (etchants, CO2 and halides of Si, Ga, Ge and Sn), BEB on Hartree–Fock's levels is off by a mean of 1.54 Å² (20.6%), and it misses the limits that were set beforehand (20% in values, 50% in their differences, and 85% of those with the right sign). Its mean signed error is -9.8%, and its largest is 3.71 Å². Its differences between related molecules are 38% off, and 10 of the 11 that are clearly not zero have the right sign. On those 13, BEB on G₀W₀'s levels is off by 22.7%, and misses the limits too. On 7 more (alcohols, oxides of nitrogen and C2H2), which are too few to judge, the two are off by 12.5% and 20.6%, or 16.1% and 19.5% with a rough value for SiMe4.", "The rates, and the cross sections away from the peak, aren't checked.", "On 240 measured photoelectron bands up to 20 eV, of 50 small closed-shell molecules with no metal (matched in order), G₀W₀ is off by a mean of 0.24 eV (1.6%) and at most 1.0 eV, which passes the limit of 3% that was set beforehand. On 58 measured first bands of closed shells, many with heavy atoms, G₀W₀ is off by a mean of 0.15 eV (1.3%) and at most 0.5 eV, which passes the limit of 3% that was set beforehand. Radicals' aren't checked.", "On 16 measured polarisabilities (of hydrides, halides, three metallocenes and OsO4), ωB97M-V is off by a mean of 0.31 Å³ (3.6%), which passes the limit of 6% that was set beforehand, as do its trends. It had no case like this one, so this counts as unchecked."], "vertical_ionisation_energy_eV": {"ωB97M-V": 9.39, "PBE0-D3(BJ)": 9.19, "r²SCAN-D4": 9.15, "B2GP-PLYP-D3(BJ)": 9.44, "CCSD(T)": 9.5}, "Hartree–Fock_orbitals_[binding_eV,kinetic_eV,electrons]": [[9.3, 26.8, 2, "moved to the ionisation energy"], [11.4, 52.4, 2], [11.8, 49.4, 2], [16.1, 37.9, 2], [16.3, 33.6, 2], [17.1, 46.4, 2], [24.3, 48.1, 2], [31.4, 348.1, 10], [35.5, 83.8, 2], [122.6, 166.7, 6], [178.7, 88.6, 2], [306.4, 436.0, 2], [558.2, 794.4, 2]], "BEB_cross_section_Å²": {"10 eV": 0.103, "12 eV": 0.503, "15 eV": 1.39, "20 eV": 2.91, "30 eV": 5.09, "50 eV": 6.99, "70 eV": 7.49, "100 eV": 7.41, "200 eV": 6.13, "500 eV": 3.85, "1000 eV": 2.44}, "its_peak": {"eV": 79, "Å²": 7.52}, "BEB_rate_coefficient_for_Maxwellian_electrons_m³_per_s": {"kT = 2 eV": {"value": 2.6e-16, "with_the_methods'_highest_and_lowest_ionisation_energies": [2.4e-16, 2.9e-16]}, "kT = 3 eV": {"value": 1.9e-15, "with_the_methods'_highest_and_lowest_ionisation_energies": [1.8e-15, 2e-15]}, "kT = 5 eV": {"value": 1.1e-14, "with_the_methods'_highest_and_lowest_ionisation_energies": [1.1e-14, 1.2e-14]}, "kT = 10 eV": {"value": 5.3e-14, "with_the_methods'_highest_and_lowest_ionisation_energies": [5.3e-14, 5.5e-14]}}, "on_G₀W₀'s_levels": {"G₀W₀_levels_[binding_eV,kinetic_eV,electrons,make-up]": [[9.4, 39.5, 2, "46% Ga 4s, 30% O 2p"], [10.2, 55.2, 2, "70% O 2p"], [10.9, 46.1, 2, "46% O 2p, 24% Ga 4s"], [15.1, 34.0, 4, "48% C 2p, 24% H 1s"], [15.8, 49.2, 2, "46% O 2p, 22% C 2p"], [21.7, 62.7, 2, "34% C 2s, 30% H 1s"], [26.0, 348.4, 10, "98% Ga 3d"], [30.0, 75.4, 2, "64% O 2s"], [104.7, 165.6, 6, "100% Ga 3p", "DFT's"], [155.5, 87.9, 2, "100% Ga 3s", "DFT's"], [280.4, 435.6, 2, "99% C 1s", "DFT's"], [522.0, 793.8, 2, "100% O 1s", "DFT's"]], "BEB_cross_section_Å²": {"10 eV": 0.078, "12 eV": 0.614, "15 eV": 1.51, "20 eV": 3.26, "30 eV": 5.64, "50 eV": 7.75, "70 eV": 8.28, "100 eV": 8.2, "200 eV": 6.83, "500 eV": 4.31, "1000 eV": 2.73}, "its_peak": {"eV": 79, "Å²": 8.32}, "BEB_rate_coefficient_for_Maxwellian_electrons_m³_per_s": {"kT = 2 eV": 2.8e-16, "kT = 3 eV": 2.1e-15, "kT = 5 eV": 1.2e-14, "kT = 10 eV": 5.9e-14}, "agreement": "Its first level, at 9.41 eV, is within 1% of ωB97M-V's vertical ionisation energy. Its peak is 11% above that on Hartree–Fock's levels, and its rate at kT = 3 eV is 12% above theirs."}, "in_ωB97M-V": {"dipole_moment_D": 0.88, "mean_polarisability_Å³": 7.76}, "atoms_in_ωB97X-D3(BJ)_Å": "Ga 0.000 0.000 0.000; C 1.253 -0.283 -2.797; O 0.599 -0.569 -1.591; H 1.511 0.779 -2.882; H 2.178 -0.865 -2.878; H 0.612 -0.546 -3.646", "run_times": ["ωB97X-D3(BJ) relaxations of a neutral species, with its vibrations, and its single points in four functionals and with spin–orbit coupling, and its ions at that structure, its Hartree–Fock orbitals and its dipole in small fields, in PySCF (6 atoms): 122 s on 4 vCPUs (AMD EPYC).", "ωB97X-D3(BJ) single points of a neutral and its cation, with the neutral's Hartree–Fock orbitals and G0W0 levels, in PySCF (6 atoms): 34 s on 4 vCPUs (AMD EPYC)."]}